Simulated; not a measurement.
{"material": "amorphous SiO₂/largely crystalline HfO₂ with an oxide layer of Ta, at 10.9×10¹⁴ cations/cm²", "family": "thinner and thicker dipole layers between amorphous silica and largely crystalline hafnia", "design": {"dopant": "Ta", "codopant": null, "share": 50, "cations": 12}, "added_cations_1e14_per_cm2": {"Ta": 10.88}, "method": "Learned potentials made this structure. NEP89 quenched the two films, and PET-MAD relaxed them, and then, with every mass set to 25 u, melted the middle of the stack at 5000 K, held it at 3200 K for 4.5 ps, cooled it to 1400 K in 9 ps and then to 100 K, and relaxed it. r²SCAN at 500 eV (PAW, Γ point, dipole correction) then relaxed it for up to 12 steps, towards 0.12 eV/Å. Atoms tagged 0 stayed where the potentials put them, and those tagged 2 moved as one body. The undoped stacks' and crystalline oxides' values were calculated beforehand in the DFT code, with the same PAW files. A threshold shift is the vacuum step of a blank, which is the same stack with a layer of HfO₂, less this stack's. The blank's layer has as many cations as this one. What HSE06 adds to the blank is taken from a blank with eight. No cell was tested for whether bonds still join the silica to the hafnia.", "check_against_measurements": "At this dose the method failed its check. With La, Al and Y, mean shifts from the blank were 0.37 V off, where predicting no shift gives 0.29, though the three came out in the measured order. From the stack with no layer, which wasn't the check's zero, they were 0.20 V off. The measured values were interpolated or scaled from other doses, and the other elements and quantities are unchecked at this one. Measured with Ta alone, in other stacks: about +0.1 V from a cap of unknown dose (Sato et al., VLSI Symposium 2008).", "limits": "There is no silicon channel, gate metal or fixed charge, and the layer was put at the interface by hand. The potentials have no explicit long-range electrostatics. PET-MAD's energies favour large dipoles more than r²SCAN's do, so it probably exaggerates differences between layers. The slab's free faces can set its gap. The melt's height is fixed by an assumed volume for each oxide, which the added thickness mostly repeats.", "note": "This is one small glass. Its step scatters from glass to glass by 0.6 to 1.2 V, depending on the layer, so only the mean of many is a prediction. A state's shares are as the DFT code divides it among the atoms, and another division would give other shares.", "zero_of_the_shifts": "The blank only adds HfO₂ to HfO₂, which should shift nothing, yet its vacuum step lies 0.41 ± 0.05 V from that of the stack with no layer, for an unknown cause. So the zero of these shifts is unsure by about that much, and those from the blank were mostly more negative than the measured ones. This layer's mean shift is negative from the blank and positive from the stack with no layer, so the calculation doesn't show which way it moves a threshold.", "threshold_shift_of_all_cells_V": {"mean": -0.365, "standard_error": 0.061, "cells": 128, "mean_from_the_stack_with_no_layer": 0.045}, "r2SCAN": {"vacuum_step_hafnia_less_silica_eV": -1.121, "slab_gap_eV": 3.768, "highest_filled_state_shares": {"O": 0.95, "Si": 0.0, "Hf": 0.04, "Ta": 0.0}, "lowest_empty_state_shares": {"O": 0.33, "Si": 0.0, "Hf": 0.05, "Ta": 0.62}, "threshold_shift_V": -0.738, "largest_force_left_eV_per_angstrom": 0.11, "dopants": {"Ta": {"effective_coordination_number": 5.11, "oxygen_bond_angstrom": 1.942, "share_of_its_oxygens_on_Si": 0.19, "share_of_its_oxygens_on_Hf": 0.47}}, "Si_O_Si_bridges": 44, "oxygens_on_one_Si": 8, "O_O_bonds": 0}, "structure_from_the_learned_potentials": {"cell_angstrom": [10.5, 10.5, 31.0], "elements": "O Si O O O O Si O O O Si O O Si O O Si Si Si O O Si O O O Si Si O Si O O O Si O O Si Si O O Si O Si O Si O O O O Si Si O O Si O O Si O O Si O O O O O O O Si O O O Si O O O Hf O O O O O Hf O O Hf O O Hf O O O Hf O O O Hf O O O Hf O Hf O O O O O O O O O O O Hf O O Hf Hf Hf O O Hf O O Hf Hf Hf Hf Hf Hf Hf O O O Hf Hf Hf O O O O O O Hf O O Ta O O O Ta O Ta O O Ta O O O O Ta O Ta O O O O O O O O O Ta O Ta O Ta O Ta O O O O O Ta Ta O", "tags": "010010001011001101110100101100110100100110001000000100100001011101101111112212221112112212212112212111222112122222112122222121222111111121111212111111111111111111111111111111111111111111", "positions_angstrom": [[7.891, 5.193, 6.201], [9.248, 2.056, 10.434], [6.822, 0.282, 7.931], [1.609, 0.13, 7.881], [1.866, 2.126, 10.06], [0.536, 1.276, 5.76], [8.693, 3.921, 6.865], [8.406, 7.182, 7.902], [2.731, 3.836, 11.861], [0.491, 7.145, 7.794], [8.832, 4.92, 9.904], [7.826, 1.794, 9.722], [2.058, 3.404, 5.251], [9.74, 7.282, 8.841], [10.034, 5.975, 9.773], [6.934, 8.402, 9.454], [4.563, 2.6, 8.14], [9.94, 5.82, 13.621], [2.464, 7.654, 11.359], [2.829, 7.424, 9.808], [5.439, 8.671, 7.634], [9.883, 7.933, 11.638], [3.94, 5.146, 5.112], [1.858, 6.798, 5.522], [2.774, 4.842, 9.483], [4.308, 0.776, 5.811], [6.41, 7.019, 10.175], [3.081, 1.253, 13.843], [6.03, 9.64, 8.785], [7.02, 7.79, 5.728], [7.506, 9.79, 14.619], [1.332, 3.754, 20.262], [7.302, 1.797, 8.197], [9.568, 8.366, 10.063], [4.41, 7.724, 5.366], [0.564, 7.515, 6.198], [5.935, 9.433, 11.59], [9.622, 7.086, 5.57], [4.414, 2.258, 5.062], [2.846, 3.421, 10.301], [9.232, 6.584, 12.355], [1.221, 1.483, 8.684], [6.127, 2.892, 8.237], [3.434, 6.524, 5.848], [0.918, 7.544, 11.659], [3.928, 3.719, 7.185], [5.436, 10.142, 5.454], [4.317, 1.161, 7.403], [8.194, 6.815, 6.322], [3.628, 3.622, 5.596], [8.135, 2.38, 6.913], [10.266, 1.244, 18.341], [0.884, 2.815, 6.18], [3.536, 6.479, 7.458], [10.191, 1.423, 9.233], [1.424, 10.497, 6.259], [8.848, 4.271, 8.426], [2.868, 0.084, 5.523], [5.616, 8.594, 6.017], [9.278, 3.662, 10.821], [0.703, 9.109, 5.941], [7.279, 10.24, 11.939], [7.13, 3.169, 17.284], [5.286, 10.08, 10.171], [10.112, 3.799, 6.092], [4.187, 2.731, 9.7], [3.571, 6.202, 9.046], [1.507, 2.741, 7.696], [5.129, 6.258, 9.519], [9.6, 9.18, 12.63], [2.508, 5.057, 12.929], [6.419, 4.619, 15.149], [4.471, 6.237, 20.105], [3.812, 8.388, 17.547], [10.116, 0.639, 24.408], [8.368, 10.023, 24.121], [1.479, 0.963, 20.349], [6.616, 9.701, 25.933], [8.367, 7.299, 23.929], [8.364, 2.05, 23.922], [3.702, 1.323, 15.839], [3.158, 6.075, 22.262], [4.41, 5.666, 17.369], [4.865, 8.554, 25.51], [9.936, 6.798, 17.892], [5.779, 0.946, 16.273], [1.365, 8.555, 25.514], [1.365, 4.777, 24.124], [6.695, 0.964, 22.25], [4.865, 10.024, 24.119], [8.365, 3.3, 25.508], [6.612, 3.428, 21.564], [8.366, 4.774, 24.122], [8.556, 9.255, 19.728], [8.158, 7.521, 21.764], [3.117, 2.008, 25.878], [3.12, 7.259, 25.886], [9.501, 2.841, 16.504], [6.616, 5.888, 24.413], [3.051, 0.881, 22.316], [10.217, 10.281, 20.536], [1.344, 6.144, 20.343], [4.863, 4.776, 24.123], [6.612, 7.26, 25.881], [6.615, 2.009, 25.876], [3.101, 8.622, 22.072], [6.758, 7.588, 19.976], [4.862, 7.301, 23.926], [10.206, 0.911, 22.269], [4.863, 2.05, 23.922], [10.112, 2.007, 25.881], [1.365, 10.025, 24.121], [3.115, 0.639, 24.407], [1.362, 7.303, 23.932], [9.973, 8.687, 21.896], [8.211, 2.366, 21.905], [8.367, 8.553, 25.512], [3.084, 4.856, 20.608], [3.114, 9.701, 25.934], [1.362, 2.052, 23.924], [4.864, 3.3, 25.508], [10.117, 9.7, 25.937], [10.113, 7.258, 25.89], [1.273, 7.613, 21.79], [10.115, 5.89, 24.416], [1.385, 2.293, 21.809], [1.364, 3.303, 25.51], [6.617, 0.637, 24.406], [3.114, 5.891, 24.414], [6.433, 9.893, 20.152], [8.414, 0.681, 16.951], [3.239, 3.38, 21.954], [6.602, 6.276, 22.325], [5.173, 7.257, 18.497], [4.935, 7.446, 21.772], [5.01, 2.261, 21.779], [6.615, 4.449, 25.936], [10.124, 6.093, 22.253], [8.74, 1.373, 20.25], [9.978, 3.538, 21.895], [6.593, 8.896, 21.967], [10.115, 4.448, 25.938], [3.066, 10.118, 20.709], [3.113, 4.449, 25.938], [4.826, 0.751, 20.456], [8.647, 0.211, 13.224], [3.959, 9.846, 15.339], [4.448, 3.193, 16.426], [9.982, 0.632, 14.619], [8.589, 2.255, 18.426], [4.488, 6.923, 15.082], [7.064, 10.1, 16.4], [1.69, 7.09, 16.393], [0.93, 5.239, 13.31], [10.404, 7.804, 16.392], [6.742, 1.388, 18.934], [2.812, 9.21, 11.681], [3.1, 6.446, 12.281], [3.353, 4.658, 14.275], [8.011, 3.446, 15.358], [4.645, 8.825, 20.079], [3.217, 8.053, 15.817], [5.99, 7.774, 11.584], [7.768, 2.06, 14.248], [9.15, 3.853, 19.326], [6.928, 6.516, 17.693], [9.401, 1.35, 11.868], [9.039, 4.624, 14.265], [5.034, 9.782, 12.895], [1.347, 8.999, 20.232], [8.935, 6.422, 20.113], [5.252, 2.401, 18.175], [7.498, 5.794, 10.282], [8.199, 7.557, 18.521], [8.568, 8.53, 16.808], [4.675, 5.026, 15.64], [2.149, 8.67, 14.248], [10.238, 4.951, 20.582], [3.906, 1.177, 17.938], [9.974, 6.978, 14.778], [6.431, 9.13, 18.042], [1.767, 1.612, 16.237], [4.535, 3.412, 19.599], [0.064, 0.962, 16.401], [3.246, 9.97, 13.381], [0.519, 9.599, 16.665]]}, "structure_after_r2SCAN": {"cell_angstrom": [10.5, 10.5, 31.0], "elements": "O Si O O O O Si O O O Si O O Si O O Si Si Si O O Si O O O Si Si O Si O O O Si O O Si Si O O Si O Si O Si O O O O Si Si O O Si O O Si O O Si O O O O O O O Si O O O Si O O O Hf O O O O O Hf O O Hf O O Hf O O O Hf O O O Hf O O O Hf O Hf O O O O O O O O O O O Hf O O Hf Hf Hf O O Hf O O Hf Hf Hf Hf Hf Hf Hf O O O Hf Hf Hf O O O O O O Hf O O Ta O O O Ta O Ta O O Ta O O O O Ta O Ta O O O O O O O O O Ta O Ta O Ta O Ta O O O O O Ta Ta O", "tags": "010010001011001101110100101100110100100110001000000100100001011101101111112212221112112212212112212111222112122222112122222121222111111121111212111111111111111111111111111111111111111111", "positions_angstrom": [[7.891, 5.193, 6.201], [9.261, 2.068, 10.398], [6.822, 0.282, 7.931], [1.609, 0.13, 7.881], [1.853, 2.138, 10.06], [0.536, 1.276, 5.76], [8.693, 3.921, 6.865], [8.406, 7.182, 7.902], [2.814, 3.828, 11.847], [0.491, 7.145, 7.794], [8.842, 4.919, 9.899], [7.825, 1.807, 9.72], [2.058, 3.404, 5.251], [9.74, 7.282, 8.841], [10.044, 5.97, 9.758], [6.939, 8.399, 9.453], [4.563, 2.6, 8.14], [10.032, 5.803, 13.533], [2.528, 7.666, 11.309], [2.895, 7.439, 9.763], [5.439, 8.671, 7.634], [9.95, 7.926, 11.6], [3.94, 5.146, 5.112], [1.858, 6.798, 5.522], [2.794, 4.836, 9.476], [4.308, 0.776, 5.811], [6.418, 7.001, 10.158], [3.176, 1.301, 13.69], [6.03, 9.64, 8.785], [7.02, 7.79, 5.728], [7.585, 9.734, 14.493], [1.527, 3.764, 20.049], [7.302, 1.797, 8.197], [9.583, 8.373, 10.046], [4.41, 7.724, 5.366], [0.564, 7.515, 6.198], [5.985, 9.407, 11.552], [9.622, 7.086, 5.57], [4.414, 2.258, 5.062], [2.86, 3.415, 10.29], [9.293, 6.576, 12.295], [1.221, 1.483, 8.684], [6.127, 2.892, 8.237], [3.434, 6.524, 5.848], [0.981, 7.531, 11.58], [3.928, 3.719, 7.185], [5.436, 10.142, 5.454], [4.317, 1.161, 7.403], [8.194, 6.815, 6.322], [3.628, 3.622, 5.596], [8.135, 2.38, 6.913], [10.431, 1.212, 18.173], [0.884, 2.815, 6.18], [3.536, 6.479, 7.458], [10.182, 1.436, 9.186], [1.424, 10.497, 6.259], [8.848, 4.271, 8.426], [2.868, 0.084, 5.523], [5.616, 8.594, 6.017], [9.291, 3.663, 10.813], [0.703, 9.109, 5.941], [7.359, 10.183, 11.846], [7.264, 3.143, 17.108], [5.294, 10.081, 10.166], [10.112, 3.799, 6.092], [4.185, 2.701, 9.696], [3.601, 6.186, 9.031], [1.507, 2.741, 7.696], [5.164, 6.216, 9.484], [9.706, 9.168, 12.596], [2.594, 5.075, 12.873], [6.549, 4.619, 14.985], [4.662, 6.275, 19.923], [3.954, 8.409, 17.422], [10.32, 0.659, 24.182], [8.572, 10.043, 23.895], [1.671, 0.98, 20.13], [6.82, 9.721, 25.707], [8.571, 7.319, 23.703], [8.568, 2.069, 23.695], [3.803, 1.406, 15.674], [3.317, 6.1, 22.034], [4.552, 5.682, 17.242], [5.069, 8.573, 25.284], [10.127, 6.798, 17.738], [5.909, 0.951, 16.114], [1.569, 8.575, 25.288], [1.568, 4.796, 23.897], [6.888, 0.969, 21.997], [5.069, 10.044, 23.892], [8.569, 3.32, 25.281], [6.806, 3.448, 21.376], [8.57, 4.794, 23.895], [8.734, 9.261, 19.531], [8.359, 7.534, 21.558], [3.321, 2.028, 25.651], [3.324, 7.279, 25.66], [9.628, 2.82, 16.331], [6.82, 5.908, 24.186], [3.26, 0.907, 22.082], [10.414, 10.289, 20.326], [1.532, 6.166, 20.09], [5.067, 4.796, 23.896], [6.816, 7.28, 25.655], [6.818, 2.028, 25.649], [3.302, 8.65, 21.852], [6.947, 7.6, 19.79], [5.066, 7.32, 23.7], [10.407, 0.924, 22.049], [5.067, 2.069, 23.695], [10.316, 2.027, 25.654], [1.569, 10.044, 23.894], [3.319, 0.659, 24.18], [1.566, 7.322, 23.705], [10.179, 8.69, 21.672], [8.406, 2.392, 21.69], [8.571, 8.572, 25.286], [3.27, 4.877, 20.378], [3.318, 9.721, 25.708], [1.566, 2.072, 23.698], [5.068, 3.32, 25.281], [10.321, 9.719, 25.711], [10.317, 7.277, 25.663], [1.492, 7.615, 21.561], [10.319, 5.91, 24.189], [1.586, 2.308, 21.583], [1.568, 3.322, 25.283], [6.821, 0.657, 24.18], [3.318, 5.91, 24.188], [6.642, 9.944, 20.001], [8.575, 0.664, 16.793], [3.435, 3.412, 21.73], [6.802, 6.294, 22.106], [5.352, 7.288, 18.326], [5.142, 7.473, 21.568], [5.198, 2.293, 21.565], [6.818, 4.468, 25.709], [10.351, 6.097, 22.026], [8.918, 1.365, 20.056], [10.172, 3.548, 21.672], [6.809, 8.91, 21.779], [10.319, 4.468, 25.711], [3.262, 10.134, 20.48], [3.317, 4.468, 25.711], [5.008, 0.813, 20.203], [8.716, 0.193, 13.139], [3.97, 9.913, 15.255], [4.61, 3.219, 16.295], [10.086, 0.594, 14.503], [8.752, 2.246, 18.24], [4.677, 6.976, 14.965], [7.194, 10.11, 16.266], [1.868, 7.046, 16.246], [1.014, 5.228, 13.218], [10.597, 7.809, 16.253], [6.934, 1.374, 18.747], [2.864, 9.231, 11.593], [3.178, 6.459, 12.217], [3.442, 4.704, 14.221], [8.114, 3.41, 15.206], [4.872, 8.864, 19.902], [3.357, 8.063, 15.696], [5.981, 7.749, 11.56], [7.861, 2.007, 14.106], [9.327, 3.847, 19.122], [7.098, 6.544, 17.487], [9.481, 1.327, 11.799], [9.147, 4.586, 14.134], [5.108, 9.78, 12.866], [1.55, 9.008, 20.014], [9.1, 6.416, 19.919], [5.407, 2.37, 18.012], [7.517, 5.793, 10.286], [8.377, 7.56, 18.34], [8.778, 8.567, 16.656], [4.825, 5.064, 15.515], [2.259, 8.642, 14.128], [10.435, 4.962, 20.364], [4.013, 1.197, 17.758], [10.097, 6.95, 14.685], [6.59, 9.139, 17.873], [1.879, 1.724, 16.062], [4.734, 3.449, 19.403], [0.235, 0.943, 16.251], [3.31, 10.002, 13.279], [0.777, 9.604, 16.511]]}, "run_times": ["melt and quench of 2 cells with the learned potential PET-MAD, 64 runs (186 atoms): 2,757 to 5,511 s each on 4 vCPUs (AMD EPYC, Intel Xeon).", "r²SCAN relaxation, 128 runs (186 atoms): 140 to 1,916 s each on 16 vCPUs (AMD EPYC, Intel Xeon).", "HSE06 single point, 4 runs (186 atoms): 699 to 1,373 s each on 16 vCPUs (AMD EPYC, Intel Xeon)."]}